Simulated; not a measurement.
{"formula": "CuP2TeO8", "space_group": "P2_1/m", "property": "altermagnetism and spin splitting", "method": {"name": "r²SCAN+U (U = 3 eV on Cu)", "program": "dft", "known_error": "Its classing of a given order agreed with a second analysis for all 137 antiferromagnets in our tests, so it is as sure as the calculated order and structure."}, "notes": ["The values leave out spin–orbit coupling.", "The remaining notes are on the crystal's structure and ground state.", "In our tests on ten oxides and oxychlorides of divalent Cu, the gap in r²SCAN with a U missed measured ones by 0.4 eV on average, and was from 1.0 too narrow to 0.4 too wide.", "r²SCAN+U can choose the wrong magnetic order, or give one to a crystal that really has none."], "caution": "The crystal's structure or ground state is in some doubt; see the notes after the results.", "values": {"is_altermagnet": false, "largest_spin_moment_within_a_sphere_μB": 0.74}, "structure": {"cell": {"a": 4.942, "b": 6.392, "c": 9.805, "beta": 102.4}, "sites": [["Cu", "2e", 0.2133, 0.25, 0.1966], ["P", "2e", 0.7402, 0.25, 0.4022], ["P", "2e", 0.8562, 0.25, 0.884], ["Te", "2e", 0.2651, 0.25, 0.6702], ["O", "2e", 0.1552, 0.25, 0.8441], ["O", "2e", 0.4283, 0.25, 0.3869], ["O", "2e", 0.8658, 0.25, 0.5616], ["O", "2e", 0.9181, 0.25, 0.0407], ["O", "4f", 0.3094, 0.5586, 0.1826], ["O", "4f", 0.1517, 0.5631, 0.6689]], "relaxed_in": "r²SCAN+U (U = 3 eV on Cu)", "starting_structure": "a calculated one from the Materials Project"}, "ground_state": {"method": "r²SCAN+U", "program": "dft", "energy_above_hull_meV_per_atom": 24, "magnetic_order": "antiferromagnetic"}, "notes_on_the_results": {"notes": ["In the calculated order, spins are parallel out to 4.94 Å, and opposed in half of the Cu–Cu pairs at 5.10 Å and in half at 6.15 Å. The real crystal's pattern can be another.", "It isn't an altermagnet, since a translation takes one spin's atoms to the other's, which makes the two spins' bands the same at every k-point. None of the orders that were searched is one.", "The remaining notes are on the crystal's structure and ground state.", "The crystal's relaxation moved far from the starting structure."]}}